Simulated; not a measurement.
{"formula": "Sr5PdAu2", "space_group": "I4/mcm", "property": "Mössbauer parameters", "of": {"nucleus": "197Au"}, "method": {"name": "r²SCAN", "program": "dft", "known_error": "Those of linear gold(I) were 11 to 38% too small, and those of square-planar gold(III) up to 1.9 mm/s off, most of all where the measured one is near zero."}, "notes": ["Spin–orbit coupling is left out, which can move the gradients at and beside Au. In our tests it moved some heavy elements' by next to nothing, and Bi's in Bi₂Se₃ by over half.", "The line was fitted to shifts from −1.47 to +2.45 mm/s, so one outside that range may be further off."], "structure": {"cell": {"a": 8.181, "c": 15.685}, "sites": [["Sr", "4c", 0, 0, 0], ["Sr", "16l", 0.1742, 0.6742, 0.1439], ["Pd", "4a", 0, 0, 0.25], ["Au", "8h", 0.3768, 0.8768, 0]], "relaxed_in": "r²SCAN", "starting_structure": "a calculated one from the Alexandria database"}, "values": {"sites": {"Au": {"isomer_shift_mm_per_s": null, "quadrupole_splitting_mm_per_s": -1.4, "Vzz_1e21_V_per_m2": -13.0, "asymmetry": 0.34, "Vzz_axis": "at right angles to c (towards a neighbouring Au)"}}}, "ground_state": {"method": "r²SCAN", "program": "dft", "energy_above_hull_meV_per_atom": 32, "magnetic_order": "none"}, "notes_on_the_results": {"notes": ["The parameters are for atoms at rest. Velocities are for the γ ray of 77.3 keV. The splitting has the sign of eQVzz, for the ground level's tabulated quadrupole moment Q of +547 mb (Stone, IAEA, INDC(NDS)-0833, 2021).", "At Au the isomer shift comes out as +7.05 mm/s.", "By Löwdin's projections in the DFT code, Au's d orbitals hold 9.68 electrons, and dxy + dx²−y² − (dxz + dyz)/2 − dz² is 0.00, with z along the axis of Vzz. These counts move charge from anions to cations, so they compare only between sites with like neighbours, and to about 0.03 electron. A positive imbalance makes Vzz more positive, but uneven p orbitals, which aren't counted, often outweigh it.", "The isomer shift is against a source in Pt, from the density at the nucleus by a straight line that is fitted to the measured shifts of 12 sites. It misses those by nearly a fifth of their range, so the shift isn't given as a value."]}, "run_times": {"this_property": ["r²SCAN single point with electric field gradients (16 atoms, 392 k-points): 2.4 min on 4 vCPUs (Intel Xeon).", "r²SCAN single point with electric field gradients on a coarser k-mesh as a check (16 atoms, 200 k-points): 47 s on 4 vCPUs (Intel Xeon).", "r²SCAN single point (16 atoms, 200 k-points): 15 s on 16 vCPUs (AMD EPYC).", "Together these used 17 vCPU-minutes."]}}